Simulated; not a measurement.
{"formula": "Gd(SO4)F", "space_group": "Pnma", "property": "refractive index and optical absorption", "method": {"name": "r²SCAN by independent particles, moved to HSE06's gap, without excitons, local fields, phonons or spin–orbit coupling", "program": "dft", "known_error": "We have no test on magnets, and in our tests on 54 other crystals with direct gaps over 1.2 eV, it missed the refractive index measured below the gap by 3% on average."}, "notes": ["In a magnet one shift for all transitions is crude, and those within an ion's own shell, which colour many such crystals, are missing. r²SCAN misplaces the f levels of Gd, so the transitions from or to them are unreliable.", "The onsets share the error of HSE06's gap. In our tests on 19 crystals other than halides to which it gave over 6 eV, HSE06 missed the measured gap, mostly an edge of absorption, by 0.65 eV on average, and was usually too narrow.", "The remaining notes are on the crystal's structure and ground state.", "The gap in r²SCAN is typically 20 to 30% too narrow, by our tests.", "r²SCAN can choose the wrong magnetic order, or give one to a crystal that really has none."], "caution": "The crystal's structure or ground state is in some doubt; see the notes after the results.", "values": {"refractive_index_at_long_wavelengths": 1.59, "electronic_permittivity": 2.54, "refractive_index_at_589_nm": 1.6, "refractive_index_at_589_nm_by_polarisation": {"along a": 1.61, "along b": 1.59, "along c": 1.61}, "birefringence_at_long_wavelengths": 0.026, "birefringence_at_589_nm": 0.027, "abbe_number": 96, "onset_of_direct_absorption_at_1_per_μm_eV": 8.03, "onset_above_band_gap_eV": 0.12, "onset_of_direct_absorption_at_10_per_μm_eV": 8.18, "direct_absorption_at_589_nm_per_μm": 0, "efficiency_of_an_ideal_solar_cell_0.5_μm_thick_by_direct_absorption_percent": 0.0}, "structure": {"cell": {"a": 8.449, "b": 7.039, "c": 6.443}, "sites": [["Gd", "4c", 0.0532, 0.25, 0.1496], ["S", "4c", 0.4076, 0.25, 0.8127], ["O", "4c", 0.0177, 0.25, 0.5133], ["O", "4c", 0.243, 0.25, 0.8786], ["O", "8d", 0.0606, 0.5835, 0.1739], ["F", "4c", 0.2927, 0.25, 0.2986]], "relaxed_in": "r²SCAN", "starting_structure": "a calculated one from the Materials Project"}, "ground_state": {"method": "r²SCAN", "program": "dft", "energy_above_hull_meV_per_atom": 0, "magnetic_order": "antiferromagnetic", "kind_of_order_is_decided_in_this_method": false}, "notes_on_the_results": {"notes": ["Every transition is moved up by 2.92 eV, which makes the least direct gap 7.98 eV, as in HSE06. The band gap in HSE06 is 7.92 eV, and without phonons nothing is absorbed between the two.", "The transition across r²SCAN's least direct gap, at Γ, is weak: its Kane energy 2|p|²/m is 0.02 eV, as a mean over polarisations (0.02 along a, 0.03 along b and 0.00 along c). That is summed over the 4 transitions within about 0.03 eV of the lowest. The first transition at that point whose mean Kane energy is 1 eV or more lies 1.75 eV higher.", "The polarisations' onsets lie close together: their spread, from where one reaches 1 per μm to where all do, is 0.02 eV.", "Up to 15 eV, the mean ε₂, smoothed, has peaks of 0.49 at 8.3 eV, 2.5 at 11.7 eV and 3.9 at 13.5 eV.", "The remaining notes are on the crystal's structure and ground state.", "The magnetic order is undecided, since the lowest states are too close to rank with confidence.", "The gap depends on the order: in r²SCAN and on the same k-points, another state, with a net moment of 3.5 μB per formula unit, has a gap that is 0.07 eV narrower."]}, "run_times": {"this_property": ["HSE06 single point with band energies (28 atoms, 3×3×3 k-mesh, bands at 8 k-points, spin-polarised): 3.5 min on 16 vCPUs (Intel Xeon).", "r²SCAN single point with independent-particle optics, 2 runs (28 atoms, 96 k-points, spin-polarised): 85 s (1 k-point for the optics, 101 empty bands) and 20 min (131 empty bands) on 16 vCPUs (AMD EPYC).", "Together these used 6.5 vCPU-hours."]}}